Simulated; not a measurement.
{"formula": "Nb6VCu", "space_group": "I4/mmm", "property": "orbital make-up of the electronic states", "method": {"name": "r²SCAN, with Löwdin's projections of the states", "program": "our DFT code", "known_error": "In our tests on 61 crystals, our DFT code and VASP agreed within 0.05 eV on a centre and 1 point on a share nine times in ten, but another choice of orbitals often changes a share by 10 to 60% of itself, and typically moves a centre by 0.1 eV, or by 0.3 for an early metal's d and 0.7 for a metal's p."}, "notes": ["Our DFT code projects the states on free atoms' orbitals, made orthogonal by Löwdin's method, and our own script averages over energy, so counts and shares are approximate.", "A shell's centre is the mean energy of the middle 80% of its filled states, over all its element's atoms, and its marks are the means around their 10% and 90% points. Its count includes its share of the bonds, so a formally empty shell has one too.", "Energies are from the Fermi level, and states are counted down to −12 eV, or −17 for Nb 4d and V 3d. A shell may have gaps between its marks, so its centre is a mean and needn't be a level. Weight in a distant band can pull a mark far out, and the centre too.", "Densities of states are of both spins, and are converged to about 5%, except beside narrow peaks and in dips. Those at the Fermi level are averaged over about 0.1 eV, so beside a steep edge they take in its tail.", "The rest of the states lies in shells that aren't named, such as most elements' outer s, or in no orbital, as between the atoms. Most metals' empty p shells aren't projected on, so their neighbours' counts and shares take in part of that weight.", "The remaining notes are on the crystal's structure and ground state.", "r²SCAN can give a metal moments that are too large, or that the real one lacks, and can choose the wrong order."], "structure": {"cell": {"a": 4.628, "c": 12.581}, "sites": [["Nb", "4e", 0, 0, 0.2446], ["Nb", "8g", 0, 0.5, 0.1205], ["V", "2a", 0, 0, 0], ["Cu", "2b", 0, 0, 0.5]], "relaxed_in": "r²SCAN", "starting_structure": "a calculated one from the Alexandria database"}, "values": {"filled_shells": {"Nb 4d": {"electrons_per_atom": 4.3, "centre_eV": -1.92, "lower_mark_eV": -3.8, "upper_mark_eV": -0.5}, "V 3d": {"electrons_per_atom": 3.8, "centre_eV": -1.4, "lower_mark_eV": -3.2, "upper_mark_eV": -0.4}, "Cu 3d": {"electrons_per_atom": 9.6, "centre_eV": -3.48, "lower_mark_eV": -4.0, "upper_mark_eV": -2.1}}, "states_at_the_fermi_level_per_eV_per_atom": 0.87, "mean_states_per_eV_per_atom_in_ranges_from_the_fermi_level": {"−1.5 to 0 eV": 1.23, "−0.3 to 0 eV": 0.93, "0 to 0.3 eV": 1.08, "0 to 1.5 eV": 0.83}, "shares_at_the_fermi_level_percent": {"Nb 4d": 70, "V 3d": 12, "Cu 3d": 3, "the rest": 15}, "states_at_the_fermi_level_per_eV_per_atom_of_its_element": {"Nb 4d": 0.81, "V 3d": 0.85, "Cu 3d": 0.2}}, "ground_state": {"method": "r²SCAN", "program": "our DFT code", "energy_above_hull_meV_per_atom": 99, "magnetic_order": "antiferromagnetic"}, "notes_on_the_results": {"notes": ["Within 1.5 eV of the Fermi level the density of states, per eV and atom and averaged over about 0.1 eV, is highest (1.69) at −0.95 eV. It stays above half of that from −2.23 to −0.08 eV, which reaches beyond those 1.5 eV. Within 1.5 eV of the Fermi level it is lowest (0.40) at +0.85 eV."]}, "run_times": {"this_property": ["Our DFT code, r²SCAN single point with density of states (16 atoms, 6×6×6 k-mesh, 1,440-point k-mesh for the density of states, spin-polarised): 83 s on 16 vCPUs (AMD EPYC)."]}}